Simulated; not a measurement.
{"formula": "ScAlSe3", "space_group": "Ama2", "property": "Bader charges", "method": {"name": "r²SCAN+rVV10, with Bader's analysis of the density", "program": "our DFT code", "known_error": "In our tests on over 100 crystals, our DFT code's and VASP's mean charges of an element differed by 0.01 e in the median, and by about 0.3 e at most, in perchlorates, where our DFT code's match a calculation with all the electrons."}, "notes": ["Sites are numbered by element in the order of the structure's list, and are given only where an element's atoms differ by 0.05 e or more.", "A Bader charge is not an oxidation state: in a salt it's usually smaller, and in an alloy it also counts how the atoms share the space.", "Our own script averages the atoms' charges, and gives any maximum of the density on a bond between two like atoms of a non-metal or metalloid to those atoms.", "The remaining notes are on the crystal's structure and ground state.", "The gap in r²SCAN+rVV10 is typically 20 to 30% too narrow, by our tests."], "caution": "The crystal's structure or ground state is in some doubt; see the notes after the results.", "structure": {"cell": {"a": 3.863, "b": 21.444, "c": 6.375}, "sites": [["Sc", "4b", 0.25, 0.1714, 0], ["Al", "4b", 0.25, 0.3751, 0.0724], ["Se", "4b", 0.25, 0.0747, 0.7225], ["Se", "4b", 0.25, 0.2754, 0.2504], ["Se", "4b", 0.25, 0.3865, 0.7064]], "relaxed_in": "r²SCAN+rVV10", "starting_structure": "a calculated one from the Alexandria database"}, "values": {"mean_charges_e": {"Sc": 1.82, "Al": 2.23, "Se": -1.35}, "charges_of_unlike_sites_e": {"Se1": -1.38, "Se2": -1.37, "Se3": -1.29}, "mean_basin_volumes_Å3": {"Sc": 10.8, "Al": 6.3, "Se": 36.8}}, "ground_state": {"method": "r²SCAN+rVV10", "program": "our DFT code", "energy_above_hull_meV_per_atom": 25, "magnetic_order": "none"}, "notes_on_the_results": {"notes": ["The basins leave out 3% of the cell, where the density is under 0.001 electrons per bohr³.", "The remaining notes are on the crystal's structure and ground state.", "The crystal lies 25 meV per atom above another structure of this formula, one built by analogy with a form of ScGaSe₃, in space group Pnma."]}, "run_times": {"this_property": ["Our DFT code, r²SCAN+rVV10 single point with Bader charges (10 atoms, 144 k-points): 45 s on 4 vCPUs (AMD EPYC)."]}}